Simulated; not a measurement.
{"formula": "K4(H3AsO4)(HSO4)2(SO4)", "space_group": "P-1", "property": "Bader charges", "method": {"name": "r²SCAN, with Bader's analysis of the density", "program": "our DFT code", "known_error": "In our tests on over 100 crystals, our DFT code's and VASP's mean charges of an element differed by 0.01 e in the median, and by about 0.3 e at most, in perchlorates, where our DFT code's match a calculation with all the electrons."}, "notes": ["Sites are numbered by element in the order of the structure's list, and are given only where an element's atoms differ by 0.05 e or more.", "A Bader charge is not an oxidation state: in a salt it's usually smaller, and in an alloy it also counts how the atoms share the space.", "Our own script averages the atoms' charges, and gives any maximum of the density on a bond between two like atoms of a non-metal or metalloid to those atoms.", "The remaining notes are on the crystal's structure and ground state.", "The gap in r²SCAN is typically 20 to 30% too narrow, by our tests."], "structure": {"cell": {"a": 8.896, "b": 10.113, "c": 10.69, "alpha": 72.57, "beta": 66.31, "gamma": 65.29}, "sites": [["K", "2i", 0.2167, 0.0456, 0.0063], ["K", "2i", 0.2323, 0.5726, 0.0951], ["K", "2i", 0.2441, 0.924, 0.3988], ["K", "2i", 0.2678, 0.479, 0.509], ["H", "2i", 0.1869, 0.4101, 0.8512], ["H", "2i", 0.2192, 0.7746, 0.8638], ["H", "2i", 0.2581, 0.2617, 0.2557], ["H", "2i", 0.3233, 0.1164, 0.6453], ["H", "2i", 0.3292, 0.7411, 0.6289], ["As", "2i", 0.4728, 0.8181, 0.7192], ["S", "2i", 0.0333, 0.6968, 0.7699], ["S", "2i", 0.0441, 0.1808, 0.6888], ["S", "2i", 0.4664, 0.3251, 0.8151], ["O", "2i", 0.0111, 0.1433, 0.8386], ["O", "2i", 0.0342, 0.5444, 0.7949], ["O", "2i", 0.06, 0.0606, 0.6304], ["O", "2i", 0.0726, 0.7205, 0.8821], ["O", "2i", 0.0778, 0.6772, 0.3507], ["O", "2i", 0.1412, 0.1969, 0.2343], ["O", "2i", 0.1677, 0.7202, 0.6351], ["O", "2i", 0.2253, 0.2071, 0.6211], ["O", "2i", 0.2739, 0.3194, 0.8851], ["O", "2i", 0.3129, 0.7988, 0.8739], ["O", "2i", 0.3325, 0.3092, 0.2654], ["O", "2i", 0.4282, 0.8241, 0.1412], ["O", "2i", 0.4442, 0.7591, 0.5992], ["O", "2i", 0.4771, 0.9863, 0.6819], ["O", "2i", 0.4721, 0.4381, 0.8698], ["O", "2i", 0.4992, 0.3606, 0.6655]], "relaxed_in": "r²SCAN", "starting_structure": "a calculated one from the Materials Project"}, "values": {"mean_charges_e": {"K": 0.9, "H": 0.66, "As": 2.85, "S": 4.05, "O": -1.37}, "charges_of_unlike_sites_e": {"O1": -1.44, "O2": -1.43, "O3": -1.43, "O4": -1.43, "O5": -1.44, "O6": -1.42, "O7": -1.43, "O8": -1.35, "O9": -1.33, "O10": -1.24, "O11": -1.24, "O12": -1.44, "O13": -1.24, "O14": -1.21, "O15": -1.43, "O16": -1.43}, "mean_basin_volumes_Å3": {"K": 19.8, "H": 1.3, "As": 8.0, "S": 3.6, "O": 17.8}}, "ground_state": {"method": "r²SCAN", "program": "our DFT code", "energy_above_hull_meV_per_atom": 0, "magnetic_order": "none"}, "run_times": {"this_property": ["Our DFT code, r²SCAN single point with Bader charges (58 atoms, 60 k-points): 70 s on 16 vCPUs (AMD EPYC)."]}}